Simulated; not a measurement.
{"formula": "BP", "space_group": "F-43m", "property": "a dopant's or impurity's charge states, levels and formation energy", "of": {"defect": "N on P's site"}, "series": ["Guests on P's site in BP (F-43m)", "N on P's site in different crystals"], "results": {"r²SCAN": {"method": {"name": "r²SCAN supercell at one k-point, searched from several starting structures in PBEsol, corrected for its size, and set against HSE06's band edges, with the energies of the states that are stable or nearly so from a larger supercell of 128 atoms at four k-points", "program": "VASP 6.6.1 for the supercells and the alignment of the band edges, and our DFT code for the host's permittivities, gap in HSE06 and competing phases, with our own scripts for the search, the relaxations and the size correction", "known_error": "As it's run here, against 16 measured levels of s and p elements on a site (12 in Si or Ge), this method was 0.09 eV off on average, or 7% of the gap (34% at worst), where guessing mid-gap is 31% off. That passed our mark. It gave no value for 2 more. The tests of the method as it's run here weren't blind: the calculation, and our rules for which values count, were refined after results on those cases had been seen, though nothing was fitted to them. Formation energies were checked only for 8 interstitial 3d metals in Si, and were 0.43 eV (16%) from measured ones on average, and mostly too low.", "formation_energies": "They are VASP's, all raised by 0.09 eV, which is our DFT code's difference from it on single points at a charge of 0, each with its own elements. That is because VASP's PAW files here are lighter."}, "values": {"host_band_gap_in_HSE06_eV": 1.96, "stable_charges": [0], "transition_levels": [], "formation_energy_with_fermi_level_at_valence_band_top_eV": {"0": 3.2, "-1": 5.72}, "formation_energy_with_fermi_level_in_mid_gap_eV": 3.2, "growth_for_these_energies": {"favours_the_defect": "most", "chemical_potentials_from_elements_at_0_K_eV": {"N": -1.78, "P": 0.0}, "in_equilibrium_with": ["solid BN from the Materials Project"]}}, "bader_charges": {"method": "Bader's partition of r²SCAN's density in our DFT code, on VASP's structures and spins, in units of e. They are usually much smaller than formal charges.", "by_the_cell's_charge": {"0": {"guest": -1.98, "atom_that_it_replaces": -0.67, "nearest_neighbours": [{"element": "B", "count": 4, "mean_charge": 0.93, "in_the_perfect_crystal": 0.67}]}}}, "second_code": {"method": "Our DFT code repeated the stable states in r²SCAN as single points on VASP's structures and spins, with its own PAW files and its own energies of the elements. It then searched each for a lower electronic state, with the spin free and the atoms held. The structures, the band edges, any change in a larger supercell and any hydrogen-like estimate are taken from the first calculation, so those aren't checked.", "formation_energy_from_the_elements_in_mid_gap": {"VASP_eV": 1.33, "dft_eV": 1.42, "difference_as_percent": 6.8}, "search_by_charge": {"0": "It found no state more than 0.05 eV lower."}}}, "HSE06": {"method": {"name": "HSE06 supercell at one k-point, with the atoms relaxed from where r²SCAN left them after a search in PBEsol, and corrected for its size, with r²SCAN's changes of energy in a larger supercell of 128 atoms at four k-points", "program": "Our DFT code, after the semilocal runs in VASP 6.6.1, with our own scripts for the search, the relaxations and the size correction", "known_error": "As it's run here, against 18 measured levels of s and p elements on a site (13 in Si or Ge), this method was 0.08 eV off on average, or 9% of the gap (36% at worst), and mostly too high, where guessing mid-gap is 32% off. That passed our mark. The tests of the method as it's run here weren't blind: the calculation, and our rules for which values count, were refined after results on those cases had been seen, though nothing was fitted to them."}, "values": {"host_band_gap_eV": 1.96, "stable_charges": [0], "transition_levels": []}}, "DD-RSH-CAM": {"method": {"name": "DD-RSH-CAM supercell at one k-point, with the atoms relaxed from where r²SCAN left them after a search in PBEsol, and corrected for its size, with r²SCAN's changes of energy in a larger supercell of 128 atoms at four k-points", "program": "Our DFT code, after the semilocal runs in VASP 6.6.1, with our own scripts for the search, the relaxations and the size correction", "known_error": "As it's run here, against 16 measured levels of s and p elements on a site (13 in Si or Ge), this method was 0.10 eV off on average, or 10% of the gap (42% at worst), and mostly too high, where guessing mid-gap is 31% off. That passed our mark. It gave no value for 2 more. The tests of the method as it's run here weren't blind: the calculation, and our rules for which values count, were refined after results on those cases had been seen, though nothing was fitted to them."}, "values": {"host_band_gap_eV": 1.95, "stable_charges": [0], "transition_levels": []}}}, "agreement": "The functionals r²SCAN, HSE06 and DD-RSH-CAM agree that this defect stays neutral, with no donor or acceptor level. These results aren't independent: the hybrids start from r²SCAN's structures and spins, or from each other's, and try no other charge, and r²SCAN takes HSE06's band edges.", "formation_energy_from_the_elements_in_mid_gap": {"about": "The guest comes from its element at 0 K, and any atom that it replaces returns to its own, so no compound limits their chemical potentials. The Fermi level is in the middle of HSE06's gap, and each method has its own lowest charge there. The elements have r²SCAN's structures and magnetic orders in each method, but for weak moments and moves worth under 0.05 eV, and any change that r²SCAN found in a larger supercell is added in each. Unless it's noted otherwise, the r²SCAN and rev-vdW-DF2 values are VASP's, shifted by our DFT code's difference from it on single points in r²SCAN. The HSE06 value comes from the same code and supercells as its levels, with no dispersion forces. The rev-vdW-DF2 value comes from single points in VASP on r²SCAN's structures and spins, at each charge within 0.5 eV of the lowest in r²SCAN. HSE06's and rev-vdW-DF2's formation energies haven't been checked against measurements.", "r²SCAN": {"program": "VASP, shifted towards our DFT code", "charge": 0, "energy_eV": 1.42}, "HSE06": {"program": "our DFT code", "charge": 0, "energy_eV": 1.65, "by_charge_with_fermi_level_at_valence_band_top_eV": {"0": 1.65}}, "rev-vdW-DF2": {"program": "VASP, shifted towards our DFT code", "charge": 0, "energy_eV": 1.04}, "agreement": {"on_the_sign": "they agree", "spread_eV": 0.61, "spread_as_percent_of_the_mean_size": 45}}, "explaining_quantities": {"about": "These are for the first supercell, and the charges that came out stable, except those whose energy is only an estimate. Each functional relaxes from the last one's structure, and stops once it's predicted to gain under 8 meV more (16 in r²SCAN, after its first step), so distances may be a few hundredths of an Å off its own minimum, or still the last one's. One k-point can split bonds that should be equal, by as much as 6% for a soft centre in a narrow gap, and so a splitting of that size doesn't show a real distortion. A guest's move off its site may be false too. Orbitals are Kohn–Sham ones at the supercell's one k-point, which misses the band edges, and count from that functional's own valence-band top with no correction for the cell's charge, so they aren't transition levels. The nearest atoms needn't all be bonded.", "host_band_edges_on_r²SCAN's_structure_with_the_mean_potentials_aligned": {"r²SCAN": {"valence_band_top_eV": 0.0, "conduction_band_bottom_eV": 1.44}, "HSE06": {"valence_band_top_eV": -0.38, "conduction_band_bottom_eV": 1.58}}, "host_static_permittivity_in_r²SCAN_principal_values": [8.8, 8.8, 8.8], "r²SCAN": {"moments_and_shares": "within VASP's atomic spheres", "nearest_atoms_of_the_replaced_atom_Å": {"B": [1.96, 1.96, 1.97, 1.97]}, "by_charge": {"0": {"no_atom_moved_in_this_functional": true, "nearest_atoms_Å": {"B": [1.7, 1.7, 1.73, 1.73]}, "guest_off_its_site_Å": 0.01, "largest_move_of_a_host_atom_Å": 0.25, "the_cell's_moment_μB": 0, "highest_filled_orbital": {"eV": -0.29, "percent_on_the_guest": 2}, "lowest_empty_orbital": {"eV": 2.0, "percent_on_the_guest": 9}}}}, "HSE06": {"moments_and_shares": "Hirshfeld's and Voronoi's, in our DFT code", "nearest_atoms_of_the_replaced_atom_Å": {"B": [1.96, 1.96, 1.97, 1.97]}, "by_charge": {"0": {"no_atom_moved_in_this_functional": true, "nearest_atoms_Å": {"B": [1.7, 1.7, 1.73, 1.73]}, "guest_off_its_site_Å": 0.01, "largest_move_of_a_host_atom_Å": 0.25, "the_cell's_moment_μB": 0, "highest_filled_orbital": {"eV": -0.36, "percent_on_the_guest": 1}, "lowest_empty_orbital": {"eV": 2.58, "percent_on_the_guest": 3}}}}, "DD-RSH-CAM": {"moments_and_shares": "Hirshfeld's and Voronoi's, in our DFT code", "nearest_atoms_of_the_replaced_atom_Å": {"B": [1.96, 1.96, 1.97, 1.97]}, "by_charge": {"0": {"no_atom_moved_in_this_functional": true, "nearest_atoms_Å": {"B": [1.7, 1.7, 1.73, 1.73]}, "guest_off_its_site_Å": 0.01, "largest_move_of_a_host_atom_Å": 0.25, "the_cell's_moment_μB": 0, "highest_filled_orbital": {"eV": -0.34, "percent_on_the_guest": 1}, "lowest_empty_orbital": {"eV": 2.56, "percent_on_the_guest": 3}}}}}, "structure": {"host": {"relaxed_in": "r²SCAN", "relaxed_by": "our DFT code", "cell": {"a": 4.536}, "sites": [["B", "4a", 0, 0, 0], ["P", "4c", 0.25, 0.25, 0.25]], "starting_structure": "a measured one from the Crystallography Open Database"}, "defect_in_r²SCAN": {"supercell_vectors_Å": [[-6.804, 0.0, 6.804], [0.0, 6.804, 6.804], [-6.804, 6.804, 0.0]], "the_16_nearest_atoms_from_the_guest_by_charge_Å": {"0": [["B", -0.99, -0.99, -0.97], ["B", 0.99, 0.99, -0.97], ["B", 0.99, -0.99, 1.01], ["B", -1.0, 0.99, 1.01], ["P", 2.24, -0.01, -2.22], ["P", 0.01, -2.24, -2.23], ["P", -2.24, 0.01, -2.22], ["P", -0.01, 2.24, -2.23], ["P", -2.24, -2.23, 0.03], ["P", 2.23, 2.24, 0.03], ["P", 2.24, -2.24, 0.0], ["P", -2.24, 2.24, 0.0], ["P", 2.23, 0.02, 2.25], ["P", -0.02, -2.23, 2.25], ["P", 0.01, 2.24, 2.25], ["P", -2.24, -0.01, 2.25]]}}}, "notes": {"on all the methods": ["Charges from +2 to −2 were calculated, in a supercell of 54 atoms whose images lie 9.6 Å apart. There, at one mean-value k-point, away from Γ, VASP relaxed 24 defect structures with PBEsol, and then, with r²SCAN, the best at each charge that the defect held. A relaxation stops, often at its first step in the second functional, once it is predicted to gain under 4 meV more in the first or 8 meV in the second (16 after its first step), and that gain is counted. One that runs out of steps may have up to 50 meV left. The size correction (after Kumagai and Oba) uses a static permittivity of 8.8. Of the structures in PBEsol, 4 began from random distortions, at a charge of 0. Where PBEsol left other forms near the best there, the lowest few were relaxed in r²SCAN too. Last, two in PBEsol began from the best structure of a nearby charge, which led to a lower state at a charge of −1. That stage, with its finds carried to nearby charges, lowered the first supercell's own state by 0.14 eV at −1.", "At a charge of 0, it has 4 B at 1.70 to 1.73 Å, where P had 4 B at 1.96 Å.", "An electron that might trap itself beside it wasn't sought.", "Only the nearest neighbours are listed, so longer bonds may be left out.", "Every value leaves out spin–orbit coupling, which in r²SCAN hardly changes the host's gap.", "The host was relaxed with its symmetry kept. On a coarser k-mesh that both codes took, VASP's gap with the supercell's PAW files differs from our DFT code's in HSE06 by −0.009 eV (−0.5%), and in DD-RSH-CAM by +0.012 eV (+0.6%).", "DD-RSH-CAM's share of exact exchange comes from the electronic permittivity in r²SCAN, and wasn't made self-consistent. Fitted to the screening in the random-phase approximation on r²SCAN's bands, its inverse range is 1.42 Å⁻¹.", "The search can still miss a lower structure. In 91 settled defects of a random sample, twelve further random starting structures at each charge that they held lowered the least energy at some Fermi level by over 0.1 eV in 11, in r²SCAN's first supercell. The median of those falls was 0.4 eV (17% of the gap), and the largest 1.9 eV. Counting unstable charges too, 27 of 424 states fell by over 0.1 eV. This record's values include no such further random structures.", "At a charge of −1, the search's last stage replaced its earlier state, for a gain of under 0.5 eV. That earlier state could still be the lower in a larger supercell or a hybrid.", "To scale any error here, 0.1 eV is 5.1% of this crystal's gap in HSE06. The tests and other runs of ours that the methods' notes cite mostly used earlier builds of the programs."], "on r²SCAN": ["Aligned by the mean electrostatic potential, HSE06's valence-band top lies 0.38 eV below r²SCAN's, and its conduction-band bottom 0.14 eV above r²SCAN's, whose gap is 1.44 eV with the supercell's settings. Unless it is said below, a deep level stays put while those edges move, so its depth changes by that edge's shift.", "With r²SCAN, VASP also relaxed the states that are stable or nearly so in a larger supercell, of 128 atoms whose images lie 12.8 Å apart, and corrected them likewise. That changed their energies by −0.17 eV at 0. In that cell they and the perfect crystal were last relaxed with four k-points in place of one, which by itself changed their energies by up to 0.01 eV. The results include those changes, while the structures are the first cell's. Any other charge takes the change of the nearest one that was repeated. Counting from the valence-band top, the first cell alone gave no level in the gap. A still larger cell might move the formation energy by up to as much again, either way.", "The defect is neutral at every Fermi level, with no level in the gap.", "With the Fermi level at the valence-band top, the formation energy is 8.89 eV at a charge of −2. By these runs that charge is never stable, and in a larger cell the defect may not keep it.", "N₂ is taken as no richer than at 1000 K and 1 bar, and all else is at 0 K.", "The chemical potentials rest on energies at 0 K in r²SCAN, by our DFT code, of the elements, the host and any competing phases, each relaxed within its symmetry and searched for lower magnetic states in small cells. Those phases were picked from lists of known and predicted crystals by earlier calculations and learned potentials' estimates, so one may have been missed. Unmeasured cells that seem to be only the host with a little of the guest weren't counted.", "The formation energy depends only on the difference between the two chemical potentials, and other pairs may give the same."], "on HSE06": ["Our DFT code then relaxed the perfect cell and three of the defect's structures in HSE06, on the same lattice. The perfect cell's atoms hardly moved. The valence-band top is the perfect cell's highest level, moved by HSE06's step from its k-point to the true top, and the gap of 2.0 eV is HSE06's by our DFT code.", "At each structure's end our DFT code searched for a lower electronic state, with the net spin free. The atoms were held in that search, so it can miss a state that is lower only once they have moved. For the states that count it found none more than 0.03 eV lower.", "With r²SCAN, VASP also relaxed the states that are stable or nearly so in a larger supercell, of 128 atoms whose images lie 12.8 Å apart, and corrected them likewise. That changed their energies by −0.17 eV at 0. In that cell they and the perfect crystal were last relaxed with four k-points in place of one, which by itself changed their energies by up to 0.01 eV. HSE06 wasn't run in that cell, and its energies at those charges are given the same changes. Any other charge takes the change of the nearest one that was repeated.", "The defect is neutral at every Fermi level, with no level found in the gap. No positive state was found to be stable in the gap. No negative state was found to be stable in the gap.", "Counting from the valence-band top, the study from r²SCAN's energies, in the same gap, has no level in the gap.", "The defect's own relaxation in HSE06 gained 0.00 eV at 0, 0.02 eV at −1 and 0.01 eV at −2."], "on DD-RSH-CAM": ["Our DFT code then relaxed the perfect cell and three of the defect's structures in DD-RSH-CAM, on the same lattice. The perfect cell's atoms hardly moved. The valence-band top is the perfect cell's highest level, moved by DD-RSH-CAM's step from its k-point to the true top, and the gap of 2.0 eV is DD-RSH-CAM's by our DFT code. DD-RSH-CAM's share of exact exchange falls from 100% at short range to 11% at long range, which is the inverse of the crystal's electronic permittivity, and is half way between at 0.3 Å.", "At each structure's end our DFT code searched for a lower electronic state, with the net spin free. The atoms were held in that search, so it can miss a state that is lower only once they have moved. For the states that count it found none more than 0.03 eV lower.", "With r²SCAN, VASP also relaxed the states that are stable or nearly so in a larger supercell, of 128 atoms whose images lie 12.8 Å apart, and corrected them likewise. That changed their energies by −0.17 eV at 0. In that cell they and the perfect crystal were last relaxed with four k-points in place of one, which by itself changed their energies by up to 0.01 eV. DD-RSH-CAM wasn't run in that cell, and its energies at those charges are given the same changes. Any other charge takes the change of the nearest one that was repeated.", "The defect is neutral at every Fermi level, with no level found in the gap. No positive state was found to be stable in the gap. No negative state was found to be stable in the gap.", "Counting from the valence-band top, the study from r²SCAN's energies, in HSE06's gap of 2.0 eV, has no level in the gap.", "The defect's own relaxation in DD-RSH-CAM gained 0.00 eV at 0, 0.03 eV at −1 and 0.01 eV at −2."]}, "run_times": ["HSE06 single point, with a search for lower states, in our DFT code (54 atoms): 9 s on one H200.", "HSE06 relaxation, with a search for lower states, in our DFT code, 3 runs (54 atoms): 8 to 12 s each on one H200.", "HSE06 band edges of the host in our DFT code (2 atoms): 9 s on 16 vCPUs (AMD EPYC).", "HSE06 relaxation, with a search for lower states, in our DFT code (54 atoms): 166 s on 8 vCPUs (AMD EPYC).", "DD-RSH-CAM single point, with a search for lower states, in our DFT code (54 atoms): 16 s on one H200.", "DD-RSH-CAM relaxation, with a search for lower states, in our DFT code, 3 runs (54 atoms): 9 to 18 s each on one H200.", "DD-RSH-CAM band edges of the host in our DFT code (2 atoms): 10 s on 16 vCPUs (AMD EPYC).", "DD-RSH-CAM relaxation, with a search for lower states, in our DFT code (54 atoms): 583 s on 8 vCPUs (Intel Xeon).", "HSE06 single point of a reference in our DFT code, 2 runs (2 to 4 atoms): 8 to 54 s each on 8 vCPUs (AMD EPYC, Intel Xeon).", "r²SCAN single point, with a search for lower states, in our DFT code, 2 runs (54 atoms): 20 to 23 s each on 8 vCPUs (AMD EPYC, Intel Xeon).", "r²SCAN single point of a reference in our DFT code, 2 runs (2 to 4 atoms): 3 to 4 s each on 8 vCPUs (AMD EPYC)."]}